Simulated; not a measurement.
{"formula": "CsScP2S7", "space_group": "C2", "property": "refractive index and optical absorption", "method": {"name": "r²SCAN+rVV10 by independent particles, moved to HSE06's gap, without excitons, local fields, phonons or spin–orbit coupling", "program": "dft", "known_error": "In our tests on 54 crystals with direct gaps over 1.2 eV, it missed the refractive index measured below the gap by 3% on average, while Abbe numbers were about a quarter too high, and absorption near the edge was often only half the measured."}, "notes": ["Local fields, which are strong in a molecule or a molecular ion, would lower the index most along its bonds, and can halve the birefringence.", "The onsets share the error of HSE06's gap. In our tests on 150 semiconductors to which it gave 1 to 4 eV, HSE06 missed the measured gap by 0.3 eV on average, and was up to about 1 eV too narrow in ionic ones.", "The remaining notes are on the crystal's structure and ground state.", "The gap in r²SCAN+rVV10 is typically 20 to 30% too narrow, by our tests."], "structure": {"cell": {"a": 8.748, "b": 9.803, "c": 6.643, "beta": 98.45}, "sites": [["Cs", "2a", 0, 0, 0], ["Sc", "2b", 0, 0.6077, 0.5], ["P", "4c", 0.1946, 0.2539, 0.5877], ["S", "2b", 0, 0.1216, 0.5], ["S", "4c", 0.1277, 0.4166, 0.7385], ["S", "4c", 0.1651, 0.6362, 0.2134], ["S", "4c", 0.2037, 0.7831, 0.6622]], "relaxed_in": "r²SCAN+rVV10", "starting_structure": "a calculated one from the Open Quantum Materials Database"}, "values": {"refractive_index_at_long_wavelengths": 2.19, "electronic_permittivity": 4.81, "refractive_index_at_589_nm": 2.29, "refractive_index_at_589_nm_by_polarisation": {"nearly perpendicular to the ab plane": 2.22, "along b": 2.29, "at 5° from a": 2.36}, "birefringence_at_long_wavelengths": 0.107, "birefringence_at_589_nm": 0.14, "abbe_number": 16, "onset_of_direct_absorption_at_1_per_μm_eV": 3.42, "onset_above_band_gap_eV": 0.29, "onset_of_direct_absorption_at_10_per_μm_eV": 3.95, "direct_absorption_at_589_nm_per_μm": 0, "efficiency_of_an_ideal_solar_cell_0.5_μm_thick_by_direct_absorption_percent": 1.9}, "ground_state": {"method": "r²SCAN+rVV10", "program": "dft", "energy_above_hull_meV_per_atom": 0, "magnetic_order": "none"}, "notes_on_the_results": {"notes": ["Every transition is moved up by 0.81 eV, which makes the least direct gap 3.13 eV, as in HSE06. That is also its band gap.", "The transition across r²SCAN+rVV10's least direct gap, at Γ, is weak: its Kane energy 2|p|²/m is 0.11 eV, as a mean over polarisations. The first transition at that point whose mean Kane energy is 1 eV or more lies 1.06 eV higher.", "Some polarisation reaches 1 per μm at 3.23 eV, and at 3.70 eV all of them do, a spread of 0.47 eV. The first polarisation lies along a and the last nearly perpendicular to the ab plane, 86° apart.", "Up to 10 eV, the mean ε₂, smoothed by 0.1 eV, has peaks of 4.8 at 4.6 eV, 5.4 at 6.4 eV, 5.7 at 7.2 eV and 5.5 at 7.8 eV.", "Sunlight (AM1.5G) offers 1.3 mA/cm² above the band gap of 3.13 eV, of which a film 500 nm thick on a mirror, with no reflection at its front, absorbs 0.7. With only the radiative loss of a perfect absorber with that gap, a film's efficiency would be 1.9%."]}, "run_times": {"this_property": ["HSE06 single point with band energies (11 atoms, 42 k-points, bands at 4 k-points): 20 s on 16 vCPUs (AMD EPYC).", "r²SCAN+rVV10 single point with independent-particle optics (11 atoms, 75 k-points, 93 bands, k·p interpolation between the k-points): 68 s on 4 vCPUs (Intel Xeon).", "r²SCAN+rVV10 single point with independent-particle optics (11 atoms, 75 k-points, 1 k-point for the optics, 25 empty bands): 34 s on 4 vCPUs (AMD EPYC).", "Together these used 12 vCPU-minutes."]}}